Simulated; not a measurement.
{"formula": "TiCu2", "space_group": "Cmcm", "property": "magnetic ordering temperature, exchange couplings and magnons", "method": {"name": "r²SCAN linear response, with a classical Monte Carlo", "program": "The DFT code and UppASD 6.0.2"}, "notes": ["The spins are turned slightly, with all the electrons free to relax, and the energy is mapped on E = −Σ J e·e over pairs of unit vectors, so a positive J favours parallel spins.", "The Curie–Weiss temperature is much rougher than an ordering temperature, and can have the wrong sign where couplings compete.", "A coupling's neighbours are the number of such pairs that an atom of its first site has, on average.", "The remaining notes are on the crystal's structure and ground state.", "r²SCAN can give a metal moments that are too large, or that the real one lacks, and can choose the wrong order."], "caution": "Some of these results are doubtful; see the notes after them.", "structure": {"cell": {"a": 7.946, "b": 4.527, "c": 4.371}, "sites": [["Ti", "4c", 0, 0.2054, 0.25], ["Cu", "8g", 0.1729, 0.6875, 0.25]], "relaxed_in": "r²SCAN", "starting_structure": "a calculated one from the Materials Project"}, "values": {"neel_temperature_K": 187, "mean_field_temperature_K": 362, "curie_weiss_temperature_K": 223, "model_keeps_the_order": true, "magnon_bandwidth_meV": 509, "fastest_magnon_speed_km_per_s": 43, "slowest_magnon_speed_km_per_s": 25, "mean_spins_with_what_they_induce_μB": {"Ti": 0.69}, "chief_couplings": [{"pair": "Ti–Ti", "distance_Å": 2.87, "neighbours": 2, "spins": "parallel", "J_meV": 37.9}, {"pair": "Ti–Ti", "distance_Å": 3.45, "neighbours": 2, "spins": "parallel", "J_meV": -2.9}, {"pair": "Ti–Ti", "distance_Å": 4.53, "neighbours": 2, "spins": "parallel", "J_meV": -1.8}, {"pair": "Ti–Ti", "distance_Å": 4.55, "neighbours": 4, "spins": "opposed", "J_meV": -2.2}, {"pair": "Ti–Ti", "distance_Å": 4.57, "neighbours": 4, "spins": "opposed", "J_meV": -1.8}, {"pair": "Ti–Ti", "distance_Å": 6.29, "neighbours": 4, "spins": "parallel", "J_meV": 1.2}]}, "ground_state": {"method": "r²SCAN", "program": "dft", "energy_above_hull_meV_per_atom": 0, "magnetic_order": "antiferromagnetic"}, "notes_on_the_results": {"notes": ["In this calculation it is a metal.", "All of one atom's couplings add up to: Ti +93.7 meV. In such a sum each counts as positive where it favours this order. The model fades them out between 12 and 24 Å, and each sum is of the faded ones, though the chief couplings are given whole. In the model, parallel spins lie 18 meV per spin above this order, with the structure held.", "In the model this order is stable against every small turn, so no spiral, canting or other order lies lower.", "Moments this small change their size as they turn, which the model leaves out, so the temperatures may be wrong by a factor of two or more.", "The magnons are from linear spin-wave theory without anisotropy. The higher magnons would be broadened by the electrons' spin flips. The model holds these small moments at a fixed size, so its magnons may be far off.", "The response is on a k-mesh of 576 points, with a smearing of 0.1 eV.", "A metal's distant couplings converge slowly. In our test on 142 metals of up to 16 atoms, by the force theorem, a k-mesh 1.5 times as fine, with the couplings faded out by 36 Å, changed the mean-field temperature by a median 1%. It changed those stiffnesses and magnon speeds that we would give as values by a median 3%, and one in ten by over 14%, and it reversed the order's stability against small turns in 9 of the metals."]}, "run_times": {"this_property": ["r²SCAN single point (12 atoms, 90 k-points, spin-polarised, light settings): 16 s on 4 vCPUs (Intel Xeon).", "r²SCAN single point with exchange couplings (12 atoms, 576 k-points, spin-polarised): 5.1 min on 16 vCPUs (Intel Xeon).", "UppASD, classical Heisenberg Monte Carlo temperature scan with the model's ground state and spin waves (4 spins and 2,932 couplings per cell, supercells of some thousands of spins): 4.2 min on 4 vCPUs (AMD EPYC).", "Together these used 99 vCPU-minutes."]}}